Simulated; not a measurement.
{"formula": "YFeO3", "space_group": "Pnma", "property": "magnetocrystalline anisotropy and orbital moments", "method": {"name": "r²SCAN with spin–orbit coupling, in the projected form, by second variation, without the spins' canting", "program": "dft", "known_error": "On insulators with first-row d³ or high-spin d⁵ ions in our tests, it missed the measured anisotropy by up to 0.35 meV per magnetic atom. On eight of those in the DFT code, second variation missed by up to 0.13 meV, which was half of that crystal's measured value, and gave the wrong sign for one with a tiny anisotropy. r²SCAN has no unique form for spins that can tilt. On 60 random magnets with small cells, in the DFT code but with older PAW data and coarser k-meshes, the spin–orbit part in its multicollinear form, which we trust less, differed from the projected form's by a median of 21%, and had the other sign for 6."}, "notes": ["Spin–orbit coupling is added to the collinear state by second variation. In r²SCAN the spin moments within atomic spheres are Fe ±3.82 μB. This calculation leaves out the U, so its moments and gap differ from the ground state's. Without spin–orbit coupling, and on a rough k-mesh, the gap is about 1.9 eV.", "The anisotropy is for 0 K, and includes the dipolar energy. We haven't tested the orbital moments against measurements.", "The remaining notes are on the crystal's structure and ground state.", "In our tests on oxides, the gap in r²SCAN with a U missed measured ones by 0.5 eV on average, and was about as often too wide as too narrow.", "r²SCAN+U can choose the wrong magnetic order, or give one to a crystal that really has none."], "caution": "Some of these results are doubtful; see the notes after them.", "structure": {"cell": {"a": 5.601, "b": 7.629, "c": 5.285}, "sites": [["Y", "4c", 0.0687, 0.25, 0.4811], ["Fe", "4a", 0, 0, 0], ["O", "4c", 0.459, 0.25, 0.6127], ["O", "8d", 0.1958, 0.558, 0.6929]], "relaxed_in": "r²SCAN+U (U = 2.5 eV on Fe)", "starting_structure": "a measured one from the Crystallography Open Database"}, "values": {"anisotropy_constant_MJ_per_m3": 0.021, "anisotropy_energy_meV_per_magnetic_atom": 0.0075, "easy_axis": "c", "hard_axis": "a", "direction_is_clear_of_the_known_error": false, "orbital_moments_μB": {"spins along c": {"Fe": 0.017}, "spins along b": {"Fe": 0.017}}}, "measured": ["The measured direction of the moments is along the 5.3 Å axis (quoted by Hahn et al., arXiv:1309.3683, 2013).", "A measured direction is that of the real order, which may not be the calculated one, and can change with temperature.", "Measured: magnetic anisotropy constant 0.043 MJ/m³ (uniaxial constant Ku).", "Measured: magnetic anisotropy constant 0.053 MJ/m³ (orthorhombic perovskite, 293 K, uniaxial perpendicular anisotropy Ku)."], "ground_state": {"method": "r²SCAN+U", "program": "dft", "energy_above_hull_meV_per_atom": 0, "magnetic_order": "antiferromagnetic"}, "notes_on_the_results": {"notes": ["In the calculated order, spins are opposed in all of the Fe–Fe pairs at 3.81 Å and in all at 3.85 Å. The real crystal's pattern can be another.", "The easiest direction comes out as c. Spins along b cost 0.0075 meV per magnetic atom more, and along a, the hardest, 0.0120. The barrier between the first two is K = 0.0212 MJ/m³, to within about 0.0023 from the k-points and their smearing. K is less than semilocal functionals usually miss by in an insulator, so which direction is easier isn't settled.", "In meV per magnetic atom, the energy along b less that along c is made of +0.0034 from spin–orbit coupling in second variation and +0.0040 from the dipolar fields between the atoms (without a sample's shape). Half the change in each element's spin–orbit energy is Y +0.0052, Fe +0.0004, O −0.0022. That splits what two elements cause together equally between them, and would add up to the first part if second order were exact.", "Orbital moments are means over a site's atoms, projected on orthogonalised (Löwdin) atomic orbitals, in second variation, and positive where parallel to the atom's spin.", "The dipolar part is summed over the spin density of the run without spin–orbit coupling. It leaves out each atom's field on itself, taking an atom to be all the points that lie nearest to it. With touching spheres as the atoms, it would be +0.0041 meV per magnetic atom, in place of +0.0040.", "In its projected form, r²SCAN sees the spin density only along the direction that is being tested, so a tilt of the spins away from that direction has no exchange field. Symmetry lets the spins cant when they lie along some of these directions. The projected form leaves out the energy of that canting, which can exceed the whole anisotropy, and reverse its sign. Second variation in the multicollinear form, which includes canting but can also give an ion a false anisotropy, above all one of spin ½, would make the whole energy along b less that along c +0.0309 meV per magnetic atom, in place of +0.0075.", "The finest k-mesh has 432 points, with a smearing of 0.05 eV. The directions are compared by their free energies at that smearing. The PAW data and the cutoff, of 594 eV, are the defaults of the DFT code."]}, "run_times": {"this_property": ["r²SCAN single point (20 atoms, 54 k-points, spin-polarised): 28 s on 4 vCPUs (Intel Xeon).", "NumPy and SciPy, dipolar sum over the spin density: 18 s on 4 vCPUs (Intel Xeon).", "r²SCAN single point with force-theorem magnetic anisotropy, continued from the converged state, 2 runs (20 atoms, 54 k-points, 432-point k-mesh for the non-self-consistent bands, spin-polarised): 5.0 to 5.7 min each on 4 vCPUs (Intel Xeon).", "Together these used 46 vCPU-minutes."]}}